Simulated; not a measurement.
{"formula": "Eu2RhSbO7", "space_group": "Imma", "property": "Bader charges", "method": {"name": "r²SCAN, with Bader's analysis of the density", "program": "our DFT code", "known_error": "In our tests on over 100 crystals, our DFT code's and VASP's mean charges of an element differed by 0.01 e in the median, and by about 0.3 e at most, in perchlorates, where our DFT code's match a calculation with all the electrons."}, "notes": ["Sites are numbered by element in the order of the structure's list, and are given only where an element's atoms differ by 0.05 e or more.", "A Bader charge is not an oxidation state: in a salt it's usually smaller, and in an alloy it also counts how the atoms share the space.", "Our own script averages the atoms' charges, and gives any maximum of the density on a bond between two like atoms of a non-metal or metalloid to those atoms.", "Electrons between the atoms, as in an electride, count as an atom's unless the density has a maximum there.", "The values leave out spin–orbit coupling.", "The remaining notes are on the crystal's structure and ground state.", "r²SCAN can make the volume of a compound of divalent Eu 5% too small. It also binds trivalent Eu too weakly, by about 0.6 eV for each Eu atom beyond its usual error, in our test against measurement.", "r²SCAN can choose the wrong magnetic order in a metal."], "caution": "The crystal's structure or ground state is in some doubt; see the notes after the results.", "structure": {"cell": {"a": 7.277, "b": 7.416, "c": 10.355}, "sites": [["Eu", "4a", 0, 0, 0], ["Eu", "4c", 0.25, 0.25, 0.25], ["Rh", "4d", 0.25, 0.25, 0.75], ["Sb", "4b", 0, 0, 0.5], ["O", "4e", 0, 0.25, 0.125], ["O", "4e", 0, 0.25, 0.4255], ["O", "4e", 0, 0.25, 0.833], ["O", "16j", 0.2023, 0.0405, 0.6248]], "relaxed_in": "r²SCAN", "starting_structure": "a guess, made by putting other elements into another crystal's structure, and relaxing or resizing it with learned potentials"}, "values": {"mean_charges_e": {"Eu": 2.02, "Rh": 1.52, "Sb": 3.05, "O": -1.23}, "charges_of_unlike_sites_e": {"O1": -1.34, "O2": -1.34, "O3": -1.03, "O4": -1.22}, "mean_basin_volumes_Å3": {"Eu": 15.1, "Rh": 12.0, "Sb": 9.1, "O": 12.6}}, "ground_state": {"method": "r²SCAN", "program": "our DFT code", "energy_above_hull_meV_per_atom": 0, "magnetic_order": "ferromagnetic"}, "notes_on_the_results": {"notes": ["The remaining notes are on the crystal's structure and ground state.", "Its Eu has a moment of about 6 μB, which marks it as trivalent, or nearly so. The real trivalent ion has no moment in its ground state, since its orbital moment, which is left out here, cancels its spin. r²SCAN also puts its one empty majority-spin 4f level at or just above the Fermi level, which closes any real gap or makes it far too narrow.", "r²SCAN puts europium's filled 4f states too high, which often closes a gap, and then makes its magnetic order unreliable. In that functional the crystal's electrons nearly fill whole bands, so the real one may well be a semiconductor."]}, "run_times": {"this_property": ["Our DFT code, r²SCAN single point with Bader charges (22 atoms, 384 k-points, spin-polarised): 6.0 min on 16 vCPUs (Intel Xeon)."]}}